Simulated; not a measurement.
{"formula": "TlPbNpBr6", "space_group": "P-31c", "property": "Bader charges", "method": {"name": "r²SCAN+U (U = 1 eV on Np), with Bader's analysis of the density", "program": "our DFT code", "known_error": "In our tests on over 100 crystals, our DFT code's and VASP's mean charges of an element differed by 0.01 e in the median, and by about 0.3 e at most, in perchlorates, where our DFT code's match a calculation with all the electrons."}, "notes": ["A Bader charge is not an oxidation state: in a salt it's usually smaller, and in an alloy it also counts how the atoms share the space.", "Our own script averages the atoms' charges, and gives any maximum of the density on a bond between two like atoms of a non-metal or metalloid to those atoms.", "The values leave out spin–orbit coupling.", "The remaining notes are on the crystal's structure and ground state.", "The ground state's moments on neptunium are the spins alone, without the orbital moments that spin–orbit coupling brings. The real moments on neptunium, and their order, may be quite different, or they may vanish.", "With spin–orbit coupling a gap in r²SCAN+U is usually too narrow, so it needn't be nearer the real one than the gap without.", "r²SCAN+U can choose the wrong magnetic order, or give one to a crystal that really has none."], "caution": "The crystal's structure or ground state is in some doubt; see the notes after the results.", "structure": {"cell": {"a": 7.762, "c": 13.777}, "sites": [["Tl", "2b", 0, 0, 0], ["Pb", "2c", "1/3", "2/3", 0.25], ["Np", "2d", "2/3", "1/3", 0.25], ["Br", "12i", 0.0111, 0.3673, 0.631]], "relaxed_in": "r²SCAN+U (U = 1 eV on Np)", "starting_structure": "a calculated one from the Alexandria database"}, "values": {"mean_charges_e": {"Tl": 0.75, "Pb": 1.23, "Np": 2.0, "Br": -0.66}, "mean_basin_volumes_Å3": {"Tl": 34.9, "Pb": 25.6, "Np": 22.6, "Br": 43.6}}, "ground_state": {"method": "r²SCAN+U", "program": "our DFT code", "energy_above_hull_meV_per_atom": 38, "magnetic_order": "ferromagnetic", "kind_of_order_is_decided_in_this_method": false}, "notes_on_the_results": {"notes": ["The basins leave out 4% of the cell, where the density is under 0.001 electrons per bohr³.", "The remaining notes are on the crystal's structure and ground state.", "The magnetic order is undecided, since the lowest states are too close to rank with confidence. The spins lie 7.8 Å or more apart and hardly couple, so they would be paramagnetic at all but the lowest temperatures."]}, "run_times": {"this_property": ["Our DFT code, r²SCAN+U single point with Bader charges (18 atoms, 75 k-points, spin-polarised): 96 s on 16 vCPUs (Intel Xeon)."]}}